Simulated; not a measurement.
{"formula": "K2Zr(BO3)2", "space_group": "R-3m", "property": "doping limits", "method": {"name": "r²SCAN supercells of the charged native defects, at one k-point, corrected for their size, and set against HSE06's band edges", "program": "VASP 6.6.1, with our DFT code for the band edges and the permittivity, and pydefect 0.10.1 for the correction", "known_error": "Where two crystals' limits differed by 0.75 eV or more, the one with the lower value had reached the higher measured carrier density in 26 of 26 p-type pairs, mostly against three oxides, and 36 of 47 n-type ones, and in wide gaps the limits can be too hopeful by 0.7 eV or more."}, "notes": ["The limits are from vacancies of K, Zr, B and O; the vacancy of a whole BO₃ ion; interstitial K, Zr, B and O; the antisites O on K, O on Zr, O on B, K on O, Zr on O, Zr on K, Zr on B, B on O, K on Zr and B on Zr. Net charges are in brackets, with any spin. With its electrons paired, each is taken at its usual charges, or, if it has none, at growing charges of both signs, up to one that is too great for it, and beyond 4 only as far as its ions' full charges lead. Unpaired electrons are tried where one of those states has a level for them. A listed state needn't be the defect's stable one anywhere in the gap, and at a high charge may include carriers that the host traps beside it. No molecular ion was calculated as an interstitial. The supercell has 66 atoms, and its images lie 10.0 Å apart. There, at one mean-value k-point, away from Γ, VASP relaxed 98 defect structures with PBEsol, and then, with r²SCAN, each defect's best at each charge that it held. A relaxation stops, often at its first step in the second functional, once it is predicted to gain under 4 meV more in the first or 8 meV in the second, and that gain is counted. One that runs out of steps may have up to 50 meV left. The size correction (after Kumagai and Oba) uses a static permittivity of 7.7 to 9.7 by axis.", "A limit is the Fermi level at which the first of these native defects costs nothing, and says nothing of whether a dopant dissolves or is shallow.", "Aligned by the mean electrostatic potential, HSE06's valence-band top lies 0.81 eV below r²SCAN's, and its conduction-band bottom 0.35 eV above r²SCAN's, whose gap is 4.13 eV with the supercell's settings. HSE06 can make a gap this wide too narrow, and both limits too hopeful. In our tests the limits were up to 0.7 eV too hopeful in main-group oxides and nitrides, and the gaps fell shortest in salts, while those of titanates and a tantalate were about right. The chemical potentials are bounded by the crystal's competing phases, calculated in our DFT code with r²SCAN at 0 K, and by O₂ at 1000 K and 1 bar, with free energies from CODATA and the NIST-JANAF tables. Any lower form of its own formula is ignored.", "The remaining notes are on the crystal's structure and ground state.", "The gap in r²SCAN is typically 20 to 30% too narrow, by our tests."], "caution": "Some of these results are doubtful; see the notes after them.", "structure": {"cell": {"a": 5.297, "c": 17.456}, "sites": [["K", "6c", 0, 0, 0.21], ["Zr", "3a", 0, 0, 0], ["B", "6c", 0, 0, 0.404], ["O", "18h", 0.15, 0.85, 0.5955]], "relaxed_in": "r²SCAN", "starting_structure": "a measured one from the Crystallography Open Database"}, "values": {"host_band_gap_eV": 5.3, "p_type_limit_above_valence_band_eV": 0.09, "n_type_limit_below_conduction_band_eV": 0.22, "growth_for_these_limits": "the best for each doping", "are_only_lower_bounds": true}, "ground_state": {"method": "r²SCAN", "program": "our DFT code", "energy_above_hull_meV_per_atom": 0, "magnetic_order": "none"}, "notes_on_the_results": {"notes": ["p-type limit: 0.09 eV, counted from the valence-band top into the gap. With the Fermi level there, the BO₃ vacancy (3+) and Zr on K (3+) cost nothing. By HSE06's edges that is too near the edge to tell whether p-type doping is hindered. This is in the growth that favours p-type doping most, with chemical potentials, counted from the elements at 0 K, of −2.75 eV for K, −9.12 eV for Zr, −5.05 eV for B and −1.10 eV for O, in equilibrium with O₂ gas at 1000 K and 1 bar and solid K₂B₄O₇ from the Materials Project.", "In that growth, with the Fermi level at the valence-band top, the formation energies, in the order in which the donors would pin it, are −0.26 eV for the BO₃ vacancy (3+), −0.26 eV for Zr on K (3+), −0.14 eV for the O vacancy (2+), 1.17 eV for interstitial B (3+), 1.20 eV for K on O (3+), 2.98 eV for Zr on O (6+), 2.77 eV for interstitial Zr (4+), 4.10 eV for Zr on O (5+, spin 1/2), 2.27 eV for Zr on K (2+, spin 1/2), 2.55 eV for the BO₃ vacancy (2+, spin 1/2), 4.48 eV for interstitial Zr (3+, spin 1/2), 4.86 eV for B on O (3+), 7.44 eV for Zr on O (4+), 3.94 eV for interstitial B (2+, spin 1/2), 2.02 eV for Zr on B (+), 4.66 eV for K on O (2+, spin 1/2), 2.38 eV for interstitial K (+), 2.63 eV for the O vacancy (+, spin 1/2), 9.08 eV for Zr on O (3+, spin 1/2), 6.58 eV for B on O (2+, spin 1/2), 4.51 eV for O on B (+), 11.69 eV for Zr on O (2+), 7.87 eV for K on O (+), 9.15 eV for B on O (+) and 15.41 eV for Zr on O (+, spin 1/2). For B on O (5+) there is only a rough estimate from PBEsol, by which it would pin the Fermi level later. Around the BO₃ vacancy (3+), its 4 nearest K (at first 3.19 to 3.39 Å away) move about 0.05 Å outwards, its 3 nearest Zr (at first 3.30 Å away) move about 0.25 Å outwards, and its nearest B (at first 3.35 Å away) moves by under 0.05 Å on average, counted from where the ion's middle was.", "n-type limit: 0.22 eV, counted from the conduction-band bottom into the gap. With the Fermi level there, the K vacancy (−) and K on Zr (3−) cost nothing. By HSE06's edges that is too near the edge to tell whether n-type doping is hindered. This is in the growth that favours n-type doping most, with chemical potentials, counted from the elements at 0 K, of −0.26 eV for K, −2.14 eV for Zr, −0.52 eV for B and −4.60 eV for O, in equilibrium with solid ZrB₂ from the Materials Project and solid K₄Zr₅O₁₂ from the Materials Project.", "In that growth, with the Fermi level at the conduction-band bottom, the formation energies, in the order in which the acceptors would pin it, are −0.22 eV for the K vacancy (−), −0.66 eV for K on Zr (3−), 0.39 eV for the B vacancy (3−), 0.46 eV for interstitial O (2−), 0.69 eV for O on K (3−), 1.21 eV for the Zr vacancy (4−), 3.85 eV for O on Zr (5−, spin 1/2), 4.16 eV for B on O (3−), 2.79 eV for K on Zr (2−, spin 1/2), 4.23 eV for the Zr vacancy (3−, spin 1/2), 8.95 eV for O on Zr (6−), 6.22 eV for O on Zr (4−), 3.22 eV for O on K (2−, spin 1/2), 3.36 eV for B on O (2−, spin 1/2), 3.37 eV for the B vacancy (2−, spin 1/2), 5.28 eV for O on B (3−), 8.11 eV for Zr on O (4−), 6.78 eV for K on O (3−), 7.50 eV for Zr on O (3−, spin 1/2), 2.83 eV for B on Zr (−), 8.51 eV for O on Zr (3−, spin 1/2), 6.16 eV for K on O (2−, spin 1/2), 3.61 eV for interstitial O (−, spin 1/2), 7.77 eV for O on B (2−, spin 1/2), 3.92 eV for B on O (−, spin 1), 9.27 eV for Zr on O (2−, spin 1), 5.87 eV for O on K (−), 12.12 eV for O on Zr (2−), 6.38 eV for K on O (−), 9.23 eV for Zr on O (−, spin 1/2), 10.57 eV for O on B (−) and 16.60 eV for O on Zr (−, spin 1/2). Where a defect costs more at a greater charge, by these energies it never takes that charge with the Fermi level in the gap. For a lower form of O on Zr (6−) and O on B (5−) there is only a rough estimate from PBEsol, by which each would pin the Fermi level later. Around the K vacancy (−), its 9 nearest O (at first 2.80 to 2.95 Å away) move about 0.1 Å outwards, its 4 nearest B (at first 3.19 to 3.39 Å away) move by under 0.05 Å on average, and its 3 nearest K (at first 3.41 Å away) move about 0.2 Å inwards.", "O on K (+), O on Zr (2+), O on Zr (+), O on B (3+) and O on B (2+) are left out, since each doesn't hold that charge here, and takes electrons from the valence band or from distant atoms. Whether a defect holds a charge was tested only in PBEsol or r²SCAN, so a state that is left out might be held with the Fermi level between r²SCAN's band edge and HSE06's. The p-type limit lies beyond r²SCAN's own band edge, so such a state could pin the Fermi level sooner. A hole or an electron in a wide orbital that is made of a band's own states is taken to move with that band's edge from r²SCAN to HSE06. The formation energies above include that change, which is 0.81 eV for O on Zr (−, spin 1/2).", "A self-trapped hole in the perfect crystal, which isn't counted here, costs nothing with the Fermi level 0.45 eV above the valence-band top, so by this method it pins the Fermi level there first.", "A self-trapped electron in the perfect crystal, which isn't counted here, costs nothing with the Fermi level 0.34 eV below the conduction-band bottom, so by this method it pins the Fermi level there first."]}, "run_times": {"this_property": ["Our DFT code, r²SCAN single point (11 atoms, 108 k-points): 6 s on 4 vCPUs (Intel Xeon).", "Our DFT code, HSE06 single point with band energies (11 atoms, 50 k-points, bands at 1 k-point): 9 s on 16 vCPUs (AMD EPYC).", "Our DFT code, r²SCAN single point with band energies (11 atoms, 196 k-points, bands at 4 k-points): 6 s on 4 vCPUs (Intel Xeon).", "Our DFT code, r²SCAN DFPT Γ-point phonons, permittivity and Born charges with their ground state (11 atoms, 108 k-points, further k-points of its own for the field's response): 14 s on 16 vCPUs (Intel Xeon).", "pydefect, finite-size charge corrections, 157 runs: 1 to 4 s each on 4 vCPUs, summing to 6.0 min.", "Its runs, timed or not, include those on the perfect crystal, and any on an element, but not those behind its hull of competing phases."]}}